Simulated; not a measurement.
{"formula": "Ni2HfSn", "space_group": "Fm-3m", "property": "relaxed structure and ground state", "method": {"name": "LAK", "program": "VASP 6.6.1", "in_general": "The crystal is relaxed with density functional theory in VASP, a plane-wave PAW code, using LAK, a meta-GGA functional, with spin. DFT starts from a learned potential's guess (PET-MAD or PET-OMat) where that lies near the starting structure, and from the starting structure too where the guess goes far. A few collinear magnetic orders are tried wherever a moment survives, and the relaxation keeps the starting symmetry unless such an order lowers it. All this is at 0 K, for perfectly ordered crystals, without zero-point energy, spin–orbit coupling, a Hubbard U or long-range dispersion forces. VASP gives the energies, forces and stresses, and our own optimiser moves the atoms and the cell, with the stress corrected for the finite cutoff."}, "values": {"volume_Å3_per_atom": 15.73, "density_g_per_cm3": 10.94, "formation_energy_eV_per_atom": -0.327, "band_gap_eV": 0.0, "magnetic_order": "none"}, "structure": {"cell": {"a": 6.314}, "sites": [["Ni", "8c", 0.25, 0.25, 0.25], ["Hf", "4a", 0, 0, 0], ["Sn", "4b", 0.5, 0.5, 0.5]], "relaxed_in": "LAK", "starting_structure": "a measured one from the Crystallography Open Database", "before_relaxation": {"space_group": "Fm-3m", "cell": {"a": 6.24}, "sites": [["Ni", "8c", 0.25, 0.25, 0.25], ["Hf", "4a", 0, 0, 0], ["Sn", "4b", 0.5, 0.5, 0.5]]}}, "measured": ["Measured at an unlisted temperature: a = 6.240 Å (Journal of Magnetism and Magnetic Materials 30, 374, 1983; COD 1523151). The relaxed volume is 3.6% larger."], "notes_on_the_results": {"notes": ["Relaxed Ni₂HfSn: space group Fm-3m, 4 atoms in the primitive cell, 15.73 Å³ per atom, 10.94 g/cm³", "Neighbours: Ni has 4 Sn at 2.73 Å, 4 Hf at 2.73 Å and 6 Ni at 3.16 Å. Hf has 8 Ni at 2.73 Å and 6 Sn at 3.16 Å. Sn has 8 Ni at 2.73 Å and 6 Hf at 3.16 Å.", "Formation energy: −0.327 eV per atom, from ferromagnetic fcc Ni (space group Fm-3m), hcp Hf (space group P6_3/mmc) and grey Sn (space group Fd-3m).", "Magnetism: no moments. No lower state came from starting with parallel spins.", "Band gap (LAK): none, so it is a metal. The density of states at the Fermi level, averaged over about 0.1 eV, is 0.48 per eV per atom."]}, "run_times": {"this_calculation": ["VASP, LAK single point, 3 runs (4 atoms, light settings): from 65 s (4×4×4 k-mesh, spin-polarised) to 2.0 min (7×7×7 k-mesh, spin-polarised) on 4 vCPUs (AMD EPYC), summing to 4.4 min.", "The learned potential PET-OMat, finite-difference Hessian to precondition DFT's relaxation, 2 runs (4 atoms): 10 s each on 4 vCPUs (AMD EPYC).", "VASP, LAK relaxation (4 atoms, 7×7×7 k-mesh, 3 steps): 3.3 min on 4 vCPUs (AMD EPYC).", "VASP, LAK relaxation (4 atoms, 12×12×12 k-mesh, 3 steps): 3.0 min on 16 vCPUs (Intel Xeon).", "VASP, LAK single point with band energies (4 atoms, 9×9×9 k-mesh, bands at 72 k-points): 4.1 min on 4 vCPUs (AMD EPYC).", "Together these used 97 vCPU-minutes."]}}